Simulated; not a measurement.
{"formula": "Pb3Cu3(PO4)4", "space_group": "C2/c", "property": "band gap and magnetic moments under pressure", "method": {"name": "r²SCAN, from cells of slightly less and more volume with the shape and atoms relaxed, at 0 K", "program": "dft", "known_error": "In our tests of r²SCAN on nine mostly stiff crystals without moments, the gap's dE/d ln V was on average 1.0 eV from the measured one and its dE/dP 7 meV per GPa, though a soft crystal's error per GPa can be many times that, and those tests say nothing of a magnet's slopes."}, "notes": ["The slopes leave out spin–orbit coupling, which can change them.", "The remaining notes are on the crystal's structure and ground state.", "r²SCAN can choose the wrong magnetic order, or give one to a crystal that really has none."], "caution": "Some of these results are doubtful; see the notes after them.", "values": {"gap_slope_with_pressure_meV_per_GPa": 10.3, "gap_slope_with_log_volume_eV": -0.69, "least_direct_gap_slope_with_log_volume_eV": -0.85, "log_moment_slope_with_log_volume": 0.07, "hydrostatic_bulk_modulus_GPa": 66.6}, "structure": {"cell": {"a": 17.726, "b": 4.924, "c": 17.95, "beta": 115.99}, "sites": [["Pb", "4e", 0, 0.2113, 0.25], ["Pb", "8f", 0.1075, 0.196, 0.0949], ["Cu", "4c", 0.25, 0.25, 0], ["Cu", "8f", 0.225, 0.2198, 0.3532], ["P", "8f", 0.1354, 0.2432, 0.4698], ["P", "8f", 0.1512, 0.2752, 0.7378], ["O", "8f", 0.054, 0.1659, 0.473], ["O", "8f", 0.0665, 0.1313, 0.709], ["O", "8f", 0.1333, 0.1785, 0.385], ["O", "8f", 0.1413, 0.4152, 0.242], ["O", "8f", 0.1555, 0.4547, 0.9935], ["O", "8f", 0.1777, 0.2156, 0.6662], ["O", "8f", 0.2079, 0.067, 0.5371], ["O", "8f", 0.2185, 0.1736, 0.8215]], "relaxed_in": "r²SCAN", "starting_structure": "a calculated one from the Materials Project"}, "ground_state": {"method": "r²SCAN", "program": "dft", "energy_above_hull_meV_per_atom": 0, "band_gap_eV": 1.27, "band_gap_with_spin_orbit_eV": 1.26, "magnetic_order": "ferrimagnetic", "kind_of_order_is_decided_in_this_method": false}, "notes_on_the_results": {"notes": ["With 2% less and more volume (steps of 0.02 in ln V), and the shape and atoms relaxed, in the same magnetic order, the pressure changes by +1.39 and −1.27 GPa, which is a bulk modulus of 66.6 GPa. Each 1% of volume changes a by 0.25%, b by 0.47% and c by 0.16%, and the angles too.", "The r²SCAN gap changes by +14 meV when squeezed and by −14 meV when stretched, so dE/d ln V is −0.69 eV and dE/dP is 10.3 meV per GPa.", "The least direct gap changes by +17 meV when squeezed and by −17 meV when stretched, so its dE/d ln V is −0.85 eV and its dE/dP is 12.8 meV per GPa.", "The integral of the spin density's size, which is 0.12 μB per atom, changes by −0.13% when squeezed and by +0.16% when stretched, so d ln m/d ln V is 0.07. The net moment doesn't change.", "A slope of under 1 eV in the volume is within the method's error, so even its sign is unsure.", "The remaining notes are on the crystal's structure and ground state.", "The magnetic order is undecided, since the lowest states are too close to rank with confidence.", "Without a U, the gap in r²SCAN of a compound with moments on an open d shell can be several times too narrow."]}, "run_times": {"this_property": ["r²SCAN relaxation in a fixed cell, 7 runs (52 atoms, 64 k-points, spin-polarised): from 1.8 min (7 steps) to 7.0 min (8 steps) on 16 vCPUs, summing to 26 min.", "r²SCAN single point with band energies, 3 runs (52 atoms, 64 k-points, bands at 28 k-points, spin-polarised): 79 s to 2.2 min each on 16 vCPUs (Intel Xeon), summing to 5.5 min.", "Together these used 8.3 vCPU-hours."]}}